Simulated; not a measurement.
{"formula": "Mg30ZnNiO32", "space_group": "P4/mmm", "property": "band gap", "method": {"name": "HSE06, without phonons or spin–orbit coupling", "program": "dft", "known_error": "In our tests on 44 magnetic insulators of 3d metals, HSE06 missed the measured gap, mostly an edge of absorption, by 0.7 eV on average, and was usually too wide."}, "notes": ["Whether the gap is direct is left open, since the calculated cell is nearly 32 copies of a smaller one, whose bands it folds together.", "Excitations within a partly filled d shell can absorb light far below this gap.", "The remaining notes are on the crystal's structure and ground state.", "r²SCAN+U can choose the wrong magnetic order, or give one to a crystal that really has none."], "caution": "The crystal's structure or ground state is in some doubt; see the notes after the results.", "values": {"band_gap_eV": 5.67, "gap_type": null, "least_direct_gap_eV": null, "sizes_of_the_largest_moments_within_atomic_spheres_μB": {"Ni": 1.71}}, "structure": {"cell": {"a": 8.411, "c": 8.411}, "sites": [["Mg", "1a", 0, 0, 0], ["Mg", "1c", 0.5, 0.5, 0], ["Mg", "2e", 0, 0.5, 0.5], ["Mg", "2f", 0, 0.5, 0], ["Mg", "4j", 0.2501, 0.2501, 0], ["Mg", "4k", 0.2505, 0.2505, 0.5], ["Mg", "8s", 0.25, 0, 0.2502], ["Mg", "8t", 0.2505, 0.5, 0.2506], ["Zn", "1b", 0, 0, 0.5], ["Ni", "1d", 0.5, 0.5, 0.5], ["O", "2g", 0, 0, 0.2472], ["O", "2h", 0.5, 0.5, 0.2488], ["O", "4i", 0, 0.5, 0.25], ["O", "4l", 0.2502, 0, 0], ["O", "4m", 0.253, 0, 0.5], ["O", "4n", 0.2502, 0.5, 0], ["O", "4o", 0.249, 0.5, 0.5], ["O", "8r", 0.25, 0.25, 0.2504]], "relaxed_in": "r²SCAN+U (U = 2.4 eV on Ni)", "starting_structure": "a calculated one from the Materials Project"}, "ground_state": {"method": "r²SCAN+U", "program": "dft", "energy_above_hull_meV_per_atom": 4, "band_gap_eV": 4.33, "magnetic_order": "ferromagnetic", "kind_of_order_is_decided_in_this_method": false}, "notes_on_the_results": {"notes": ["The remaining notes are on the crystal's structure and ground state.", "The magnetic order is undecided, since the lowest states are too close to rank with confidence. The spins lie 8.4 Å or more apart and hardly couple, so they would be paramagnetic at all but the lowest temperatures.", "The gap depends on the order: in r²SCAN+U and on the same k-points, another state, with opposed spins and no net moment, has a gap that is 0.07 eV wider."]}, "run_times": {"this_property": ["HSE06 single point with band energies (64 atoms, 8 k-points, bands at 4 k-points, spin-polarised): 50 s on 32 vCPUs (AMD EPYC)."]}}